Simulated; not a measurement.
{"formula": "Ag3PS3", "space_group": "R3c", "property": "band gap under pressure", "method": {"name": "r²SCAN, from cells of slightly less and more volume with the shape and atoms relaxed, at 0 K", "program": "dft", "known_error": "In our tests of r²SCAN on nine mostly stiff crystals without moments, the gap's dE/d ln V was on average 1.0 eV from the measured one and its dE/dP 7 meV per GPa, though a soft crystal's error per GPa can be many times that."}, "notes": ["The remaining notes are on the crystal's structure and ground state.", "r²SCAN puts Cu's and Ag's filled d levels too high, so such a compound's gap is typically 0.6 to 1.1 eV too narrow, and can close."], "caution": "Some of these results are doubtful; see the notes after them.", "values": {"gap_slope_with_pressure_meV_per_GPa": -86.2, "gap_slope_with_log_volume_eV": 2.62, "least_direct_gap_slope_with_log_volume_eV": 1.48, "hydrostatic_bulk_modulus_GPa": 30.4}, "structure": {"cell": {"a": 10.458, "c": 9.39}, "sites": [["Ag", "18b", 0.0434, 0.4219, 0], ["P", "6a", 0, 0, 0.1068], ["S", "18b", 0.2106, 0.0967, 0.0019]], "relaxed_in": "r²SCAN", "starting_structure": "a guess, made by putting other elements into another crystal's structure, and relaxing or resizing it with learned potentials"}, "ground_state": {"method": "r²SCAN", "program": "dft", "energy_above_hull_meV_per_atom": 66, "band_gap_eV": 1.47, "magnetic_order": "none"}, "notes_on_the_results": {"notes": ["With 2% less and more volume (steps of 0.02 in ln V), and the shape and atoms relaxed, the pressure changes by +0.63 and −0.58 GPa, which is a bulk modulus of 30.4 GPa. Each 1% of volume changes a by 0.08% and c by 0.84%.", "The r²SCAN gap changes by −53 meV when squeezed and by +52 meV when stretched, so dE/d ln V is 2.62 eV and dE/dP is −86.2 meV per GPa.", "The least direct gap changes by −31 meV when squeezed and by +28 meV when stretched, so its dE/d ln V is 1.48 eV and its dE/dP is −48.7 meV per GPa.", "Its elastic constants didn't settle whether the structure is mechanically stable, and these results are for it with its symmetry kept.", "The remaining notes are on the crystal's structure and ground state.", "Another structure of this formula, one built by analogy with a form of Ag₃AsS₃, in space group C2/c, lies 35 meV per atom below the crystal."]}, "run_times": {"this_property": ["r²SCAN relaxation in a fixed cell, 5 runs (14 atoms, 144 k-points): from 10 s (1 step) to 22 s (6 steps) on 16 vCPUs, summing to 79 s.", "r²SCAN single point with band energies, 3 runs (14 atoms, 54 k-points, bands at 24 k-points): 17 to 19 s each on 4 vCPUs (AMD EPYC), summing to 54 s.", "Together these used 25 vCPU-minutes."]}}